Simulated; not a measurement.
{"formula": "Ba2Pd3P3", "space_group": "Immm", "property": "plasma frequency and Fermi velocity", "method": {"name": "r²SCAN", "program": "The DFT code and BoltzTraP2 26.3.1", "known_error": "In our tests on 28 metals, its plasma frequencies missed the measured ones by 13% in the median and were mostly too high, most of all in the magnets Fe and FeSn, at 1.7 and 2.6 times the measured."}, "notes": ["BoltzTraP2 interpolated the bands from 2114 irreducible k-points. The sums over the Fermi surface are at 300 K, without spin–orbit coupling. The plasma frequency is Drude's, unscreened. All electrons are taken to have one mean free path λ, which isn't calculated. Correlations that make electrons heavier are left out."], "values": {"plasma_frequency_eV": 3.1, "rms_fermi_velocity_1e5_m_per_s": 4.75, "resistivity_times_mean_free_path_1e-16_ohm_m2": 26.5, "lowest_plasma_frequency_eV": 2.32, "highest_plasma_frequency_eV": 3.58, "resistivity_times_mean_free_path_along_best_axis_1e-16_ohm_m2": 21.3, "resistivity_times_mean_free_path_along_worst_axis_1e-16_ohm_m2": 40.7}, "structure": {"cell": {"a": 4.315, "b": 4.447, "c": 34.651}, "sites": [["Ba", "4i", 0, 0, 0.177], ["Ba", "4j", 0.5, 0, 0.0735], ["Pd", "2a", 0, 0, 0], ["Pd", "2c", 0.5, 0.5, 0], ["Pd", "4j", 0.5, 0, 0.2508], ["Pd", "4j", 0.5, 0, 0.3907], ["P", "4i", 0, 0, 0.2868], ["P", "4i", 0, 0, 0.353], ["P", "4j", 0.5, 0, 0.462]], "relaxed_in": "r²SCAN", "starting_structure": "a calculated one, made by putting other elements into a structure from the Materials Project or the Crystallography Open Database and relaxing it with the learned potential PET-OMat"}, "ground_state": {"method": "r²SCAN", "program": "dft", "energy_above_hull_meV_per_atom": 35, "magnetic_order": "none"}, "notes_on_the_results": {"notes": ["The plasma frequency is 3.58 eV along a, 3.26 along b and 2.32 along c, with a root mean square of 3.10. On their own k-mesh, these sums have 0.34 states per eV and atom at the Fermi level.", "The resistivity times λ is 21.3 × 10⁻¹⁶ Ω m² along a, 24.1 along b and 40.7 along c, with a harmonic mean of 26.5."]}, "run_times": {"this_property": ["r²SCAN single point with band energies, 11 runs (16 atoms, 160 k-points): from 16 s (bands at 57 k-points) to 69 s (bands at 800 k-points) on 16 vCPUs, summing to 8.0 min.", "BoltzTraP2, band interpolation and Boltzmann transport, 5 runs (16 atoms, 6 bands): from 3 s (128 irreducible k-points) to 22 s (2,114 irreducible k-points) on 4 vCPUs (Intel Xeon), summing to 40 s.", "Together these used 2.2 vCPU-hours."]}}